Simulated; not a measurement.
{"formula": "Rb3Ta(O2)4", "space_group": "I-42m", "property": "infrared spectrum", "method": {"name": "r²SCAN, from the harmonic vibrations at Γ and the Born charges", "program": "dft", "known_error": "In our tests of r²SCAN on 200 measured infrared and Raman lines of 41 crystals, half of the frequencies were within 1.6% and nine in ten within 7%, soft ones worst, but no intensity was compared with a measurement."}, "notes": ["By symmetry, the optical modes are 4A1 + 3B1, seen in Raman spectra alone; 6B2 + 9E, seen in both Raman and infrared spectra; and 2A2, seen in neither.", "Only a few kinds of bond are examined in naming a mode's motion, so it may also stretch others.", "The lines are at their harmonic, transverse frequencies. Stability away from Γ wasn't calculated. Intensities are areas, averaged over directions and for a mole of the formula as it's written. A relative one has the largest as 100, and is null where symmetry forbids the line. Brackets give the direction of the field that is absorbed. Only the main shares of the kinetic energy are given.", "The values leave out spin–orbit coupling.", "The remaining notes are on the crystal's structure and ground state.", "In a wide-gap oxide of Ti, V, Nb, Ta, Mo or W, the gap in r²SCAN is typically 0 to 15% below the measured edge of absorption, by our tests."], "values": {"infrared_active_lines": 15, "strongest_line_cm-1": 413, "its_intensity_km_per_mol": 597, "total_intensity_km_per_mol": 2277, "highest_polar_longitudinal_frequency_cm-1": 885, "lines": [{"frequency_cm-1": 41, "symmetry": "B2 (∥ c)", "relative_intensity": 7, "raman_active": true, "kinetic_energy": "Rb 76%"}, {"frequency_cm-1": 64, "symmetry": "B1", "relative_intensity": null, "raman_active": true, "kinetic_energy": "Rb 100%"}, {"frequency_cm-1": 66, "symmetry": "E (⊥ c)", "relative_intensity": 0, "raman_active": true, "kinetic_energy": "Rb 65%, O 33%"}, {"frequency_cm-1": 86, "symmetry": "E (⊥ c)", "relative_intensity": 8, "raman_active": true, "kinetic_energy": "Rb 88%"}, {"frequency_cm-1": 100, "symmetry": "B2 (∥ c)", "relative_intensity": 10, "raman_active": true, "kinetic_energy": "Rb 79%"}, {"frequency_cm-1": 101, "symmetry": "A2", "relative_intensity": null, "raman_active": false, "kinetic_energy": "O 100%", "motion": "shifts O₂ groups"}, {"frequency_cm-1": 111, "symmetry": "E (⊥ c)", "relative_intensity": 25, "raman_active": true, "kinetic_energy": "Rb 69%, Ta 16%"}, {"frequency_cm-1": 141, "symmetry": "E (⊥ c)", "relative_intensity": 3, "raman_active": true, "kinetic_energy": "O 71%, Rb 28%", "motion": "shifts O₂ groups"}, {"frequency_cm-1": 202, "symmetry": "E (⊥ c)", "relative_intensity": 17, "raman_active": true, "kinetic_energy": "O 82%, Ta 17%"}, {"frequency_cm-1": 206, "symmetry": "A1", "relative_intensity": null, "raman_active": true, "kinetic_energy": "O 100%", "motion": "shifts O₂ groups"}, {"frequency_cm-1": 245, "symmetry": "B2 (∥ c)", "relative_intensity": 13, "raman_active": true, "kinetic_energy": "O 76%, Ta 24%"}, {"frequency_cm-1": 254, "symmetry": "A2", "relative_intensity": null, "raman_active": false, "kinetic_energy": "O 100%", "motion": "turns O₂ groups"}, {"frequency_cm-1": 269, "symmetry": "B1", "relative_intensity": null, "raman_active": true, "kinetic_energy": "O 100%", "motion": "shifts O₂ groups"}, {"frequency_cm-1": 292, "symmetry": "E (⊥ c)", "relative_intensity": 21, "raman_active": true, "kinetic_energy": "O 93%"}, {"frequency_cm-1": 306, "symmetry": "B1", "relative_intensity": null, "raman_active": true, "kinetic_energy": "O 100%", "motion": "turns O₂ groups"}, {"frequency_cm-1": 413, "symmetry": "E (⊥ c)", "relative_intensity": 100, "raman_active": true, "kinetic_energy": "O 91%", "motion": "stretches Ta–O"}, {"frequency_cm-1": 462, "symmetry": "B2 (∥ c)", "relative_intensity": 4, "raman_active": true, "kinetic_energy": "O 99%", "motion": "shifts O₂ groups"}, {"frequency_cm-1": 520, "symmetry": "E (⊥ c)", "relative_intensity": 78, "raman_active": true, "kinetic_energy": "O 89%", "motion": "stretches Ta–O"}, {"frequency_cm-1": 524, "symmetry": "A1", "relative_intensity": null, "raman_active": true, "kinetic_energy": "O 100%", "motion": "stretches Ta–O"}, {"frequency_cm-1": 547, "symmetry": "B2 (∥ c)", "relative_intensity": 56, "raman_active": true, "kinetic_energy": "O 83%, Ta 17%", "motion": "stretches Ta–O"}, {"frequency_cm-1": 570, "symmetry": "A1", "relative_intensity": null, "raman_active": true, "kinetic_energy": "O 100%", "motion": "shifts O₂ groups"}, {"frequency_cm-1": 876, "symmetry": "E (⊥ c)", "relative_intensity": 28, "raman_active": true, "kinetic_energy": "O 100%", "motion": "stretches O–O"}, {"frequency_cm-1": 881, "symmetry": "B2 (∥ c)", "relative_intensity": 11, "raman_active": true, "kinetic_energy": "O 100%", "motion": "stretches O–O"}, {"frequency_cm-1": 901, "symmetry": "A1", "relative_intensity": null, "raman_active": true, "kinetic_energy": "O 100%", "motion": "stretches O–O"}]}, "structure": {"cell": {"a": 7.096, "c": 7.977}, "sites": [["Rb", "2a", 0, 0, 0], ["Rb", "4d", 0, 0.5, 0.25], ["Ta", "2b", 0, 0, 0.5], ["O", "8i", 0.135, 0.135, 0.3153], ["O", "8i", 0.2045, 0.2045, 0.4809]], "relaxed_in": "r²SCAN", "starting_structure": "a calculated one from the Materials Project"}, "measured": ["The measured highest Raman-active phonon that isn't an LO mode is 831 cm⁻¹, at room temperature, by Raman scattering, on a powder (Haxhillazi, thesis, 2003).", "A measured frequency includes anharmonicity, which a harmonic one leaves out, and a mode that the measurement doesn't see can lie higher."], "ground_state": {"method": "r²SCAN", "program": "dft", "energy_above_hull_meV_per_atom": 96, "magnetic_order": "none"}, "notes_on_the_results": {"notes": ["The Born charges, as means over directions and each element's atoms, are 1.31 for Rb, 3.99 for Ta and −0.99 for O. A line's dipole needn't follow from the mean Born charges, since their principal values run from −1.80 to −0.46 for O."]}, "run_times": {"this_property": ["r²SCAN DFPT Γ-point phonons, permittivity and Born charges with their ground state (12 atoms, 75 k-points, further k-points of its own for the field's response): 15 s on 16 vCPUs (AMD EPYC)."]}}